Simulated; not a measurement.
{"formula": "La4InSbS9", "space_group": "P4_12_12", "property": "a calculation that gave no result", "of": "the band gap in LAK, TASK, mTASK or HLE17, semilocal stand-ins for a hybrid", "method": {"name": "a meta-GGA made for gaps, starting from the crystal as relaxed in r²SCAN", "program": "VASP 6.6.1", "settings": {"functional": "HLE17"}, "in_general": "Each meta-GGA is self-consistent on the ground state's structure and magnetic order, without spin–orbit coupling. Against measured gaps, our mean signed errors for s–p semiconductors and for insulators over 4.5 eV were: TASK +0.1 and −0.5 eV, mTASK +0.4 and +0.5, LAK −0.2 and −2.4, HLE17 −0.3 and −1.7, and r²SCAN −0.6 and −2.5. All were low for oxides with empty d shells, and TASK averaged −0.7 in oxides and fluorides. VASP gives the levels, and our own scripts find the band edges. Any check in GPAW calls Libxc through a wrapper of our own for LAK and HLE17, and makes some of its PAW files afresh."}, "notes": ["Its times may leave out other runs that it had begun."], "structure": {"cell": {"a": 10.36, "c": 28.413}, "sites": [["La", "8b", 0.0007, 0.2333, 0.1991], ["La", "8b", 0.0101, 0.351, 0.0517], ["La", "8b", 0.0566, 0.7279, 0.9072], ["La", "8b", 0.06, 0.2748, 0.9105], ["In", "8b", 0.0122, 0.7966, 0.0468], ["Sb", "8b", 0.0085, 0.1346, 0.6935], ["S", "4a", 0.1813, 0.1813, 0], ["S", "4a", 0.8095, 0.8095, 0], ["S", "8b", 0.0033, 0.6049, 0.0981], ["S", "8b", 0.0001, 0.4967, 0.717], ["S", "8b", 0.0049, 0.983, 0.103], ["S", "8b", 0.0108, 0.1727, 0.7877], ["S", "8b", 0.0194, 0.8134, 0.8001], ["S", "8b", 0.1744, 0.7017, 0.626], ["S", "8b", 0.1869, 0.2991, 0.1273], ["S", "8b", 0.1941, 0.7982, 0.5049]], "relaxed_in": "r²SCAN", "starting_structure": "a measured one from the Crystallography Open Database"}, "notes_on_the_results": {"notes": ["It was stopped before it finished."]}, "run_times": {"this_calculation": ["VASP, HLE17 ground state and band-edge search, unfinished (120 atoms, 9 k-points): 20 h on 60 vCPUs (Intel Xeon)."]}}